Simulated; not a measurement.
{"formula": "Li3AuS2", "space_group": "Ibam", "property": "surface energy and band edges", "of": {"face": "(0 1 0)", "termination": "Li, with S at 0.98 Å beneath it as cut"}, "method": {"name": "r²SCAN on a slab, with HSE06 for the band edges that are marked so", "program": "dft", "known_error": "In our tests on ten faces, ionisation energies were on average 0.4 eV off in HSE06 and 0.8 in r²SCAN, and up to 1.1 and 1.7 too low (MgO), and seven faces' affinities 0.3 and 0.4 eV off on average, and up to 0.9 and 1.2; the surface energy is untested."}, "notes": ["The cut breaks 22.0 Li–S (2.47 Å) bonds per nm², for the two new faces together.", "The slab is bare and stoichiometric. A learned potential (PET-OMat) chose its cut and starting positions, from which r²SCAN relaxed it, with its middle held. A reconstruction may have been missed.", "The remaining notes are on the crystal's structure and ground state.", "The gap in r²SCAN is typically 20 to 30% too narrow, by our tests.", "With spin–orbit coupling a gap in r²SCAN is usually too narrow, so it needn't be nearer the real one than the gap without."], "caution": "The crystal's structure or ground state is in some doubt; see the notes after the results.", "values": {"surface_energy_J_per_m2": 0.59, "ionisation_energy_eV": 4.13, "electron_affinity_eV": 1.74, "ionisation_energy_hse06_eV": 4.47, "electron_affinity_hse06_eV": 1.67, "gap_at_face_eV": 2.39, "tensile_surface_stress_averaged_over_directions_N_per_m": -0.1, "outer_atoms_move_out_from_slab_middle_A": {"Li": -0.4}}, "structure": {"cell": {"a": 5.786, "b": 11.268, "c": 6.295}, "sites": [["Li", "4a", 0, 0, 0.25], ["Li", "8g", 0, 0.2723, 0.25], ["Au", "4d", 0.5, 0, 0], ["S", "8j", 0.2069, 0.1411, 0]], "relaxed_in": "r²SCAN", "starting_structure": "a measured one from the Crystallography Open Database", "slab": {"atoms": 36, "thickness_A": 16.9, "surface_cell": {"a": 5.79, "b": 6.29, "gamma": 90.0}}}, "ground_state": {"method": "r²SCAN", "program": "dft", "energy_above_hull_meV_per_atom": 0, "magnetic_order": "none"}, "notes_on_the_results": {"notes": ["The values leave out spin–orbit coupling, which takes the crystal's gap from 2.39 to 2.17 eV, and can move both band edges.", "The remaining notes are on the crystal's structure and ground state.", "Learned potentials relaxed some other structures of this formula and put them higher, and DFT didn't calculate them, so one may still be lower."]}, "run_times": {"this_property": ["The learned potential PET-OMat, first guess at the structure, which DFT may not use (12 atoms): 9 s on 4 vCPUs (Intel Xeon).", "The learned potential PET-OMat, screening and relaxations of candidate slabs, 3 runs (at most 128 atoms): from 47 s (1 face) to 11 min (14 faces) on 16 vCPUs (AMD EPYC), summing to 13 min.", "r²SCAN single point, 12 runs: from 12 s (48 atoms, 4 k-points, cell with vacuum) to 2.4 min (72 atoms, 56 k-points, cell with vacuum) on 16 vCPUs, summing to 7.2 min.", "r²SCAN single point, 9 runs: from 7 s (12 atoms, 80 k-points) to 17 s (36 atoms, 16 k-points, cell with vacuum) on 4 vCPUs (AMD EPYC), summing to 98 s.", "r²SCAN relaxation in a fixed cell, 8 runs (cell with vacuum): from 9 s (24 atoms, 9 k-points, 4 steps) to 2.0 min (144 atoms, 4 k-points, 4 steps) on 16 vCPUs, summing to 5.1 min.", "r²SCAN single point with band energies, 4 runs (cell with vacuum): from 12 s (36 atoms, 16 k-points, bands at 22 k-points) to 3.2 min (144 atoms, 6 k-points, bands at 17 k-points) on 16 vCPUs (AMD EPYC), summing to 5.5 min.", "r²SCAN single point with band energies, 2 runs (12 atoms, bands at 1 k-point): 5 s (48 k-points) and 5 s (32 k-points) on 4 vCPUs (AMD EPYC).", "HSE06 single point (12 atoms, 48 k-points): 12 s on 16 vCPUs (AMD EPYC).", "HSE06 single point, 4 runs (cell with vacuum): from 55 s (24 atoms, 6 k-points) to 95 s (96 atoms, 2 k-points) on 16 vCPUs, summing to 4.9 min.", "Together these used 9.6 vCPU-hours.", "These runs were for 5 cuts of its faces together."]}}